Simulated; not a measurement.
{"formula": "Ti5Ta2Co2Zn", "space_group": "P4/mbm", "property": "orbital make-up of the electronic states", "method": {"name": "r²SCAN, with Löwdin's projections of the states", "program": "our DFT code", "known_error": "In our tests on 61 crystals, our DFT code and VASP agreed within 0.05 eV on a centre and 1 point on a share nine times in ten, but another choice of orbitals often changes a share by 10 to 60% of itself, and typically moves a centre by 0.1 eV, or by 0.3 for an early metal's d and 0.7 for a metal's p."}, "notes": ["Our DFT code projects the states on free atoms' orbitals, made orthogonal by Löwdin's method, and our own script averages over energy, so counts and shares are approximate.", "A shell's centre is the mean energy of the middle 80% of its filled states, over all its element's atoms, and its marks are the means around their 10% and 90% points. Its count includes its share of the bonds, so a formally empty shell has one too.", "In our tests against measurement (in arXiv:1505.05245 and arXiv:2007.11150), r²SCAN put the d states of Zn and Cd 1.6 to 3.2 eV too high.", "Energies are from the Fermi level, and states are counted down to −12 eV, or −17 for Ti 3d, Ta 5d and Zn 3d. A shell may have gaps between its marks, so its centre is a mean and needn't be a level. Weight in a distant band can pull a mark far out, and the centre too.", "Densities of states are of both spins, and are converged to about 5%, except beside narrow peaks and in dips. Those at the Fermi level are averaged over about 0.1 eV, so beside a steep edge they take in its tail.", "The rest of the states lies in shells that aren't named, such as most elements' outer s, or in no orbital, as between the atoms. Most metals' empty p shells aren't projected on, so their neighbours' counts and shares take in part of that weight.", "These states are calculated without spin–orbit coupling, which would split Ta 5d.", "The remaining notes are on the crystal's structure and ground state.", "r²SCAN puts the magnetic metals Cr, Fe and Co too low in energy beside many of their compounds, so one that has been made can seem unstable, most of all where that element is among its competing phases."], "structure": {"cell": {"a": 10.165, "c": 3.024}, "sites": [["Ti", "2c", 0, 0.5, 0.5], ["Ti", "8j", 0.063, 0.2065, 0.5], ["Ta", "4g", 0.175, 0.675, 0], ["Co", "4g", 0.3717, 0.8717, 0], ["Zn", "2a", 0, 0, 0]], "relaxed_in": "r²SCAN", "starting_structure": "a calculated one from the Alexandria database"}, "values": {"filled_shells": {"Ti 3d": {"electrons_per_atom": 3.0, "centre_eV": -1.8, "lower_mark_eV": -3.8, "upper_mark_eV": -0.3}, "Ta 5d": {"electrons_per_atom": 4.0, "centre_eV": -1.68, "lower_mark_eV": -3.5, "upper_mark_eV": -0.4}, "Co 3d": {"electrons_per_atom": 7.9, "centre_eV": -2.5, "lower_mark_eV": -3.5, "upper_mark_eV": -1.2}, "Zn 3d": {"electrons_per_atom": 9.9, "centre_eV": -7.47, "lower_mark_eV": -7.6, "upper_mark_eV": -7.3}}, "states_at_the_fermi_level_per_eV_per_atom": 0.7, "mean_states_per_eV_per_atom_in_ranges_from_the_fermi_level": {"−1.5 to 0 eV": 1.03, "−0.3 to 0 eV": 0.87, "0 to 0.3 eV": 0.69, "0 to 1.5 eV": 1.11}, "shares_at_the_fermi_level_percent": {"Ti 3d": 43, "Ta 5d": 30, "Co 3d": 9, "the rest": 18}, "states_at_the_fermi_level_per_eV_per_atom_of_its_element": {"Ti 3d": 0.6, "Ta 5d": 1.04, "Co 3d": 0.33, "Zn 3d": 0.013}}, "ground_state": {"method": "r²SCAN", "program": "our DFT code", "energy_above_hull_meV_per_atom": 102, "magnetic_order": "none"}, "notes_on_the_results": {"notes": ["Within 1.5 eV of the Fermi level the density of states, per eV and atom and averaged over about 0.1 eV, is highest (1.72) at +1.45 eV. Within 1.5 eV of the Fermi level it is lowest (0.59) at +0.30 eV."]}, "run_times": {"this_property": ["Our DFT code, r²SCAN single point with density of states (20 atoms, 192 k-points, 1,078-point k-mesh for the density of states): 94 s on 16 vCPUs (Intel Xeon)."]}}